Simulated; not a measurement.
{"formula": "ZnV2O6", "space_group": "C2/m", "property": "core-level binding energy in X-ray photoemission", "of": {"line": "O 1s"}, "method": {"name": "HSE06 without the valence electrons' spin–orbit coupling, with a core electron taken out of one atom in a supercell of 54 atoms, and the valence electrons relaxed (ΔSCF)", "program": "dft", "known_error": "In our tests without moments, this calculation in HSE06 missed 25 measured lines of B to Ti by 0.45 eV on average, mostly on the low side."}, "notes": ["The hole leaves the supercell charged. The DFT code adds 0.46 eV for its periodic images, with the electrons' permittivity of 4.7 to 5.9 that it gives in r²SCAN.", "Counted from the valence band's top, an energy tells as much of that top as of the atom's charge, and a spectrum that is counted from the Fermi level would lie higher.", "The sites of O are numbered as the structure lists them, and a value without a site is the mean over its atoms.", "The energies are the calculation's own, with no measured line to set their scale. In the supercell, the DFT code's search for a lower state of the electrons was off. Satellites, vibrations and surfaces are left out.", "The remaining notes are on the crystal's structure and ground state.", "A measured crystal that otherwise matches it is reported with a distortion to a lower symmetry, which the calculated one lacks.", "In our tests on thirteen oxides of pentavalent V, the gap in r²SCAN was from 13% narrower than the measured one to 30% wider, and more often wider."], "structure": {"cell": {"a": 9.265, "b": 3.478, "c": 6.632, "beta": 110.34}, "sites": [["Zn", "2a", 0, 0, 0], ["V", "4i", 0.1958, 0, 0.6607], ["O", "4i", 0.0379, 0, 0.7276], ["O", "4i", 0.3059, 0, 0.4325], ["O", "4i", 0.3458, 0, 0.8888]], "relaxed_in": "r²SCAN", "starting_structure": "a calculated one from the Materials Project"}, "values": {"binding_energy_from_the_valence_band_top_eV": 526.67, "binding_energy_from_the_valence_band_top_by_site_eV": {"O1": 526.53, "O2": 526.67, "O3": 526.82}, "counted_from": "the valence band's top"}, "ground_state": {"method": "r²SCAN", "program": "dft", "energy_above_hull_meV_per_atom": 4, "magnetic_order": "none"}, "notes_on_the_results": {"notes": ["The same calculation in plain r²SCAN gives a mean of 528.08 eV. Part of that difference is the core's own, and alike in all of the element's crystals.", "The energies include +0.09 eV, by which a finer search of the k-points moves their zero in the ground state's own functional."]}, "run_times": {"this_property": ["HSE06 single point (9 atoms, 60 k-points): 8 s on 16 vCPUs (AMD EPYC).", "r²SCAN DFPT permittivity and Born charges with their ground state (9 atoms, 200 k-points, further k-points of its own for the field's response): 6 s on 16 vCPUs (AMD EPYC).", "pydefect, image-charge correction: 2 s on 4 vCPUs (AMD EPYC).", "HSE06 ΔSCF core-level binding energy from a ground state and a spin-polarised core-hole run, 3 runs (54 atoms, 9 k-points): 14 to 17 min each on 16 vCPUs, summing to 45 min.", "r²SCAN single point (9 atoms, 54 k-points): 4 s on 4 vCPUs (AMD EPYC).", "r²SCAN ΔSCF core-level binding energy from a ground state and a spin-polarised core-hole run, 3 runs (54 atoms, 9 k-points): 42 to 98 s each on 16 vCPUs, summing to 3.0 min.", "Together these used 13 vCPU-hours."]}}